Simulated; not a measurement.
{"material": "amorphous Ni₅₄Ta₄₀P₆", "nominal_atomic_percent": {"Ni": 54.0, "P": 6.0, "Ta": 40.0}, "how_its_cells_were_made": "The learned potential PET-MAD-S 1.6 cooled 6 melts of about 100 atoms (starting temperature 2400 to 2600 K) at 27 to 28 K/ps, with its pressure corrected to DFT's, to 45% of their starting temperature, and then to 300 K in a few ps. VASP, in r²SCAN at one k-point, without spin, then relaxed each glass's atoms and volume at 0 K. So fast a quench leaves more disorder than a real glass has, and the composition may really crystallise or unmix.", "cell": "Number 4 of 6. One cell's values scatter about the glass's.", "atoms_in_the_cell": {"Ni": 54, "P": 6, "Ta": 40}, "structure": {"method": "A learned potential's quench, relaxed in r²SCAN by VASP.", "cubic_cell_side_angstrom": 11.089, "positions_angstrom": {"Ni": [[4.12, 8.53, 0.65], [8.68, 5.77, 1.4], [8.01, 4.63, 3.63], [5.57, 10.05, 10.34], [7.72, 10.14, 0.37], [5.74, 7.86, 9.84], [8.13, 5.67, 5.87], [9.67, 10.32, 9.89], [1.22, 4.23, 0.76], [5.01, 4.76, 8.97], [3.92, 4.57, 1.79], [5.72, 3.78, 0.32], [6.28, 5.54, 1.92], [3.49, 5.0, 4.18], [9.49, 6.8, 10.55], [7.0, 8.05, 5.56], [2.6, 10.07, 10.68], [0.85, 2.89, 7.07], [0.49, 5.98, 9.81], [3.3, 9.41, 3.66], [0.28, 8.44, 10.6], [1.02, 3.53, 9.41], [6.85, 1.08, 2.98], [4.88, 3.45, 5.56], [2.66, 5.24, 9.25], [2.63, 2.87, 5.43], [2.35, 6.23, 0.55], [0.63, 5.17, 7.49], [9.14, 9.14, 4.99], [0.28, 2.52, 4.73], [4.57, 1.93, 1.88], [1.75, 5.67, 2.75], [4.67, 10.57, 6.57], [2.49, 7.79, 9.93], [0.11, 9.01, 6.33], [8.99, 1.47, 10.85], [10.48, 2.63, 1.46], [8.34, 3.08, 9.12], [5.64, 3.53, 3.17], [9.25, 2.54, 3.5], [7.79, 9.74, 3.03], [3.64, 9.21, 8.31], [0.21, 1.02, 2.96], [0.29, 0.45, 6.34], [10.5, 7.95, 8.49], [1.13, 4.8, 5.08], [11.06, 6.33, 1.16], [4.12, 6.96, 8.42], [5.79, 2.57, 9.28], [8.68, 7.79, 7.01], [8.28, 1.7, 6.95], [1.78, 1.23, 9.85], [6.34, 9.24, 7.75], [5.77, 1.57, 6.99]], "P": [[1.32, 2.02, 0.74], [6.04, 8.3, 3.68], [1.81, 0.9, 4.53], [4.12, 0.4, 0.27], [10.97, 7.26, 3.17], [1.92, 1.08, 7.68]], "Ta": [[4.57, 6.11, 10.97], [1.96, 7.34, 4.69], [6.43, 1.29, 0.25], [1.7, 8.41, 1.66], [6.75, 3.93, 7.35], [8.45, 7.13, 3.55], [0.27, 10.83, 0.48], [10.51, 4.65, 3.1], [2.53, 0.15, 2.18], [8.06, 8.43, 9.5], [4.35, 1.09, 4.43], [5.93, 5.67, 4.69], [9.32, 5.6, 8.25], [9.06, 0.43, 1.97], [10.52, 6.64, 5.66], [4.09, 7.05, 2.71], [0.99, 10.05, 8.66], [9.25, 10.19, 7.37], [9.68, 8.6, 1.39], [10.36, 1.6, 8.67], [2.21, 3.09, 2.94], [5.35, 10.25, 2.22], [2.41, 10.02, 5.99], [1.79, 7.43, 7.57], [6.77, 7.87, 1.14], [7.3, 5.35, 10.22], [4.43, 7.98, 5.93], [9.34, 0.59, 4.93], [7.41, 0.39, 8.9], [6.77, 10.67, 5.42], [0.27, 9.75, 3.76], [6.47, 6.65, 7.63], [3.42, 3.09, 10.81], [3.57, 2.95, 7.89], [4.22, 0.5, 8.83], [7.11, 2.55, 4.88], [3.55, 5.33, 6.64], [7.84, 3.32, 1.59], [9.73, 3.71, 6.08], [10.02, 4.17, 10.74]]}}, "density": {"method": "The volume that VASP's r²SCAN gave after the learned potential's quench.", "known_error": "Against 31 measured amorphous metals it was 3% high on average, and its root-mean-square error in a change was 9%.", "g_per_cm3": 12.9}, "resistivity": {"method": "Calculated by the Kubo–Greenwood formula, in r²SCAN without spin, by our plane-wave PAW DFT code, at 500 eV on a shifted 3×3×3 mesh. The formula's delta function is broadened to a half-width of 0.1 eV at 1/e of its height. The conductivity is averaged over the axes. The structure is VASP's relaxed one, with no thermal motion, so the temperature enters only by the Fermi function. Spin–orbit coupling, localisation beyond the cell, and a real sample's impurities, voids and surfaces are left out.", "known_error": "It narrowly missed our bar on 93 measured amorphous metals with under 40% of Mn, Fe and Co. It was about 10% low on average, and the root-mean-square error of the logarithm was 26% (32% among films), against 53% for one constant. By a split made afterwards, the 71 that are based on transition metals give 21% against 28%, with 83% of clearly different pairs in the right order, where our bar is 85%. All ten that measure over 300 µΩ cm came out at 0.4 to 0.7 of that. Only one of the 93 held nitrogen, and none was a boride or phosphide of an early transition metal.", "at_300_k_microohm_cm": 166.0, "at_other_broadenings_microohm_cm": {"0.05 eV": 169.0, "0.2 eV": 162.0, "0.4 eV": 154.0}, "notes_on_the_results": {"cautions": ["Among the checked alloys that were calculated at 100 to 200 µΩ cm, one constant did as well as this method (22%), so a small difference from another such alloy may not be real."]}}, "density_of_states": {"method": "Our sums over the same levels, in r²SCAN without spin, by our plane-wave PAW DFT code, each broadened by exp(−x²/s²) with s = 0.15 eV, and counting both spins.", "known_error": "It wasn't checked against measurements. A measured Sommerfeld coefficient is larger than the bare one, by the electrons' coupling to vibrations and spins.", "at_the_fermi_level_per_ev_and_atom": 0.75}, "run_times": ["r²SCAN ground state and Kubo–Greenwood sums in our DFT code (100 atoms): 301 s on 16 vCPUs (AMD EPYC)."]}